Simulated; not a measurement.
{"formula": "CsC4O3N2H4I", "space_group": "P-1", "property": "spin–orbit splittings at the band edges", "method": {"name": "r²SCAN with spin–orbit coupling", "program": "dft", "known_error": "In our tests on 11 semiconductors with no atom heavier than tellurium, r²SCAN's split-off energies were typically 5% under the measured ones (in Carrier and Wei, arXiv:cond-mat/0403409), while its gaps are usually too narrow, and its spin splittings have had only one test against measurement (Sakano et al., arXiv:1205.3005)."}, "notes": ["The bands, and so the gap, were made self-consistent with spin–orbit coupling, with no atom moved.", "The crystal has an inversion, which with time reversal keeps every level twofold, so no band's spins are split.", "Coordinates of k are in the reciprocal axes of the conventional cell.", "The remaining notes are on the crystal's structure and ground state.", "The gap in r²SCAN is typically 20 to 30% too narrow, by our tests.", "With spin–orbit coupling a gap in r²SCAN is usually too narrow, so it needn't be nearer the real one than the gap without."], "structure": {"cell": {"a": 7.363, "b": 7.589, "c": 9.414, "alpha": 110.54, "beta": 101.26, "gamma": 95.92}, "sites": [["Cs", "2i", 0.1745, 0.4053, 0.289], ["C", "2i", 0.2413, 0.9198, 0.6582], ["C", "2i", 0.33, 1.0003, 0.8307], ["C", "2i", 0.359, 0.2279, 0.6487], ["C", "2i", 0.3866, 0.2132, 0.9063], ["O", "2i", 0.1521, 0.7568, 0.5882], ["O", "2i", 0.393, 0.3219, 0.5721], ["O", "2i", 0.4291, 0.2981, 0.0491], ["N", "2i", 0.2764, 0.037, 0.5801], ["N", "2i", 0.3973, 0.3097, 0.8097], ["H", "2i", 0.2411, 0.9489, 0.8935], ["H", "2i", 0.233, 0.9807, 0.4596], ["H", "2i", 0.4538, 0.454, 0.8598], ["H", "2i", 0.4603, 0.9427, 0.8461], ["I", "2i", 0.1328, 0.8417, 0.1605]], "relaxed_in": "r²SCAN", "starting_structure": "a measured one from the Crystallography Open Database"}, "values": {"r²SCAN_gap_without_the_coupling_eV": 3.06, "r²SCAN_gap_with_the_coupling_eV": 2.85, "valence_top_at": "Γ", "conduction_bottom_at": "zone-boundary point k = (0, 0, 0.5)", "valence_spin_splitting_meV": 0, "valence_spin_splitting_coefficient_α_eV_Å": 0, "conduction_spin_splitting_meV": 0, "conduction_spin_splitting_coefficient_α_eV_Å": 0}, "ground_state": {"method": "r²SCAN", "program": "dft", "energy_above_hull_meV_per_atom": 79, "magnetic_order": "none"}, "notes_on_the_results": {"notes": ["Without the coupling, neither edge is a threefold level that lies clear of the other bands, so no split-off energy is given."]}, "run_times": {"this_property": ["r²SCAN+SOC single point with band energies (30 atoms, 3×3×3 k-mesh, with a search for the band edges over many further k-points): 30 s on 16 vCPUs (AMD EPYC)."]}}